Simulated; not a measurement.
{"formula": "TiRhPdGa", "space_group": "I-4m2", "property": "optical response and colour of a metal", "method": {"name": "r²SCAN", "program": "dft", "known_error": "In our tests on 21 metals, its reflectance near 633 nm missed the measured one by 4 percentage points in the median, but by 19 to 28 in copper, TiN and AuAl₂, and in an earlier test by 38 in VN."}, "notes": ["The spectrum is that of independent particles, without local fields or spin–orbit coupling. The free electrons' damping isn't calculated, but taken as 0.1 eV. The transitions between bands are smeared by 0.1 eV, and their lifetimes, which would smooth peaks and dips, are left out.", "A reflectance is a flat surface's at normal incidence, and the colour is that of its mirror reflection in daylight. They and ε are means over polarisations. The film is free-standing and has that mean ε, and the sunlight is AM1.5G. The sphere is far smaller than the wavelength, and a value for a range is a mean over photon energy. The dip is the lowest clear local minimum from 390 to 750 nm, and its place is only rough.", "The lowest plasmon is taken as the first energy at which ε₁ rises through zero with an ε₂ under 2, or under 5 if that zero is sharp. The strongest peak of energy loss can lie far higher. Over 8 eV ε₁ often grazes zero, so the plasmon can be many eV wide, and another zero could have counted. Its energy hasn't been tested against measurement."], "values": {"unscreened_plasma_energy_of_free_electrons_eV": 2.13, "least_unscreened_plasma_energy_over_polarisations_eV": 1.69, "polarisation_of_plasmon_and_onset": "along c", "lowest_plasmon_eV": 13.33, "interband_onset_eV": null, "reflectance_percent": {"450 nm": 53, "550 nm": 52, "633 nm": 51, "650 nm": 51}, "permittivity_at_633_nm": {"ε1": 13, "ε2": 24}, "dip_in_reflectance": {"wavelength_nm": 480, "reflectance_percent": 50}, "interband_ε2": {"0.5 eV": 56, "0.75 eV": 35, "1 eV": 28, "1.25 eV": 25, "1.5 eV": 24, "2 eV": 24, "3 eV": 24, "5 eV": 8.8}, "colour_CIELAB": {"L*": 77, "a*": 1, "b*": -1, "C*": 1}, "sunlight_absorbed_by_an_opaque_piece_percent": 46, "daylight_through_a_10_nm_film_percent": 18, "width_of_hyperbolic_range_eV": 0.0, "absorption_of_a_small_sphere_in_water_um2_per_um3": {"400 to 700 nm": 8.9, "700 to 1350 nm": 4.0}, "mean_interband_ε2_from_800_to_2500_nm": 31}, "structure": {"cell": {"a": 3.984, "c": 7.246}, "sites": [["Ti", "2a", 0, 0, 0], ["Rh", "2c", 0, 0.5, 0.25], ["Pd", "2d", 0, 0.5, 0.75], ["Ga", "2b", 0, 0, 0.5]], "relaxed_in": "r²SCAN", "starting_structure": "a calculated one from the Alexandria database"}, "ground_state": {"method": "r²SCAN", "program": "dft", "energy_above_hull_meV_per_atom": 6, "magnetic_order": "none"}, "notes_on_the_results": {"notes": ["The free electrons' plasma energy is 2.13 eV (1.7 across c and 2.8 along c). The plasmon is given for light polarised along c, where the crystal conducts best. That polarisation's ε₁ first rises through zero at 0.24 eV, but with an ε₂ of 134 that is too damped to count as a plasmon. The lowest zero that is sharp, or has little loss, is the plasmon at 13.33 eV.", "For light polarised along c, the ε₂ of the transitions between bands is already over 1 at 0.3 eV, the lowest energy that is looked at, so no onset is given. A clear window, in which it stays under 1 just above the plasmon, is looked for only where the plasmon lies under 5 eV.", "At 633 nm, depending on the polarisation, it reflects 53% across c and 47% along c, a contrast of 6 points.", "The absorption of a small sphere of it in water has no strong, clear peak between 0.5 and 5 eV, but rises to 60 μm² per μm³ by 5 eV. The sphere's plasmon needs ε₁ near −3.5 and a small ε₂.", "From 0.37 eV to 0.82 eV, ε₁ is negative for one polarisation and positive for another, and that is the widest of several such stretches. But to count as hyperbolic it has to be larger in size than ε₂ in both, and no such range is 0.05 eV wide. Within that stretch it comes nearest at 0.60 eV, where ε is 22 + 43i across c and −16 + 59i along c."]}, "run_times": {"this_property": ["r²SCAN single point with independent-particle optics (4 atoms, 1,024 k-points, 34 empty bands, k·p interpolation between the k-points): 6.9 min on 4 vCPUs (AMD EPYC)."]}}